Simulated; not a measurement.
{"series": "On fluorinated monoclinic HfO₂(-111), with 18.3 F per nm², SiCl₄ hands one Cl after another to one Hf atom", "what_changes": "the number that the atom has already", "about": "These values are gathered from the members' own records, and the series may have further members that aren't given here. A pair of members is compared in the methods that have both. The methods disagree on it if two put it in opposite orders, each by more than any stated margin, and it's otherwise too close to tell if one is within that margin. Signs are counted likewise. A percentage is null where the mean size is within the margin. Agreement between methods doesn't show that they're right.", "quantities": [{"quantity": "the barrier from the lowest earlier minimum on the surface to the saddle, in eV", "methods_and_checks": ["A model of a step in thermal atomic layer etching. Materials and reagents are varied systematically, so this pair needn't be a known or workable etch. A star marks what is bound to the surface. Each gas is the one written molecule, though some would condense or form dimers, as those of Al and Ga do strongly. Plane-wave PAW DFT on slabs in the DFT code, with no zero-point terms. A learned potential proposed the structures, r²SCAN+rVV10 converged them, and any other method is a single point on those. This sort missed our check against the temperatures at which chlorosilanes begin to exchange Cl for F on fluoride powders, which tests only an order. Over 14 cases, the path's highest point over the free reagent in r²SCAN+rVV10 put 16 of 22 like pairs (73%) in the measured order, where the mark was 75% and chance gives 50%. No other reagent or sort of surface was tested. Si(CH₃)₄, which doesn't react, lay above SiCl₄ on 5 of the 5 fluorides that have both values, where the mark was 5 of 6. No single step's measured barrier was found. RPBE has no dispersion term, so can put a state that dispersion binds, as it does a large adsorbed molecule, far too high. The methods' agreement is therefore also counted without it. A search with twice the effort and another seed led DFT to a highest saddle or a product over 0.1 eV lower in 8 of 28 repeated cases (by up to 1.19 eV), and to another sort of outcome in 3. On bare oxides alone, it found a lower one in 4 of 7. "], "members": [{"member": "0", "note": "F* + SiCl₄ → Cl* + SiFCl₃. Si goes to a terminal F of the same Hf atom. It's on the prepared surface, which can rebuild to a lower form. Its own record lists a doubt.", "r²SCAN+rVV10": 1.12, "HSE06-D3(BJ)": 1.17, "rev-vdW-DF2": 1.16, "RPBE": 1.64, "ωB97M-V": 1.1}, {"member": "1", "note": "F* + SiCl₄ → Cl* + SiFCl₃. Si goes to a terminal F that isn't bonded to that Hf atom. The path starts after a move of one of the surface's Cl, whose barrier is unknown. In r²SCAN+rVV10 this path's own products lie 0.5 eV above the saddle. No path was converged up to one of its minima, so a higher saddle may lie there. Its own record lists a doubt.", "r²SCAN+rVV10": 1.23, "HSE06-D3(BJ)": 1.24, "rev-vdW-DF2": 1.34, "RPBE": 2.3, "ωB97M-V": 1.16}, {"member": "2", "note": "F* + SiCl₄ → Cl* + SiFCl₃. Si goes to a bridging F of the same Hf atom. The Si–F bond forms before the path's start. A rough scan in DFT found no higher saddle on the way into that adduct. The path starts after a move of one of the surface's F, whose barrier is unknown. No path was converged up to one of its minima, so a higher saddle may lie there. The forms with several ligands are from one search alone. Before this step the metal atom has already moved 2.8 Å from its site. Its own record lists a doubt. It counts from the gas bound at another site.", "r²SCAN+rVV10": 1.08, "HSE06-D3(BJ)": 1.09, "rev-vdW-DF2": 1.0, "RPBE": 1.03, "ωB97M-V": 1.16}], "agreement": {"margin": 0.03, "all methods but RPBE": {"on_each_member's_sign": {"agree": 3, "disagree": 0}, "on_each_pair's_order": {"agree": 1, "disagree": 1, "too_close_to_tell": 1}}, "all methods": {"on_each_member's_sign": {"agree": 3, "disagree": 0}, "on_each_pair's_order": {"agree": 1, "disagree": 1, "too_close_to_tell": 1}}, "HSE06-D3(BJ) against r²SCAN+rVV10": {"on_each_member's_sign": {"agree": 3, "disagree": 0}, "on_each_pair's_order": {"agree": 3, "disagree": 0}, "mean_difference": 0.0233, "mean_absolute_difference_as_percent_of_the_mean_size": 2.0, "mean_absolute_difference_in_changes_between_members_as_percent_of_their_mean_size": 26.7}, "rev-vdW-DF2 against r²SCAN+rVV10": {"on_each_member's_sign": {"agree": 3, "disagree": 0}, "on_each_pair's_order": {"agree": 3, "disagree": 0}, "mean_difference": 0.0233, "mean_absolute_difference_as_percent_of_the_mean_size": 6.7, "mean_absolute_difference_in_changes_between_members_as_percent_of_their_mean_size": 126.7}, "ωB97M-V against r²SCAN+rVV10": {"on_each_member's_sign": {"agree": 3, "disagree": 0}, "on_each_pair's_order": {"agree": 1, "disagree": 1, "too_close_to_tell": 1}, "mean_difference": -0.00333, "mean_absolute_difference_as_percent_of_the_mean_size": 5.0, "mean_absolute_difference_in_changes_between_members_as_percent_of_their_mean_size": 100.0}, "RPBE against r²SCAN+rVV10": {"on_each_member's_sign": {"agree": 3, "disagree": 0}, "on_each_pair's_order": {"agree": 3, "disagree": 0}, "mean_difference": 0.513, "mean_absolute_difference_as_percent_of_the_mean_size": 47.8, "mean_absolute_difference_in_changes_between_members_as_percent_of_their_mean_size": 746.7}}}, {"quantity": "the saddle's energy from the gas, in eV", "methods_and_checks": ["A model of a step in thermal atomic layer etching. Materials and reagents are varied systematically, so this pair needn't be a known or workable etch. A star marks what is bound to the surface. Each gas is the one written molecule, though some would condense or form dimers, as those of Al and Ga do strongly. Plane-wave PAW DFT on slabs in the DFT code, with no zero-point terms. A learned potential proposed the structures, r²SCAN+rVV10 converged them, and any other method is a single point on those. This sort missed our check against the temperatures at which chlorosilanes begin to exchange Cl for F on fluoride powders, which tests only an order. Over 14 cases, the path's highest point over the free reagent in r²SCAN+rVV10 put 16 of 22 like pairs (73%) in the measured order, where the mark was 75% and chance gives 50%. No other reagent or sort of surface was tested. Si(CH₃)₄, which doesn't react, lay above SiCl₄ on 5 of the 5 fluorides that have both values, where the mark was 5 of 6. No single step's measured barrier was found. RPBE has no dispersion term, so can put a state that dispersion binds, as it does a large adsorbed molecule, far too high. The methods' agreement is therefore also counted without it. A search with twice the effort and another seed led DFT to a highest saddle or a product over 0.1 eV lower in 8 of 28 repeated cases (by up to 1.19 eV), and to another sort of outcome in 3. On bare oxides alone, it found a lower one in 4 of 7. "], "members": [{"member": "0", "note": "F* + SiCl₄ → Cl* + SiFCl₃. Si goes to a terminal F of the same Hf atom. It's on the prepared surface, which can rebuild to a lower form. Its own record lists a doubt.", "r²SCAN+rVV10": 0.66, "HSE06-D3(BJ)": 0.59, "rev-vdW-DF2": 0.81, "RPBE": 1.97, "ωB97M-V": 0.6}, {"member": "1", "note": "F* + SiCl₄ → Cl* + SiFCl₃. Si goes to a terminal F that isn't bonded to that Hf atom. The path starts after a move of one of the surface's Cl, whose barrier is unknown. In r²SCAN+rVV10 this path's own products lie 0.5 eV above the saddle. No path was converged up to one of its minima, so a higher saddle may lie there. Its own record lists a doubt.", "r²SCAN+rVV10": 0.78, "HSE06-D3(BJ)": 0.65, "rev-vdW-DF2": 0.99, "RPBE": 2.64, "ωB97M-V": 0.66}, {"member": "2", "note": "F* + SiCl₄ → Cl* + SiFCl₃. Si goes to a bridging F of the same Hf atom. The Si–F bond forms before the path's start. A rough scan in DFT found no higher saddle on the way into that adduct. The path starts after a move of one of the surface's F, whose barrier is unknown. No path was converged up to one of its minima, so a higher saddle may lie there. The forms with several ligands are from one search alone. Before this step the metal atom has already moved 2.8 Å from its site. Its own record lists a doubt.", "r²SCAN+rVV10": 0.47, "HSE06-D3(BJ)": 0.44, "rev-vdW-DF2": 0.63, "RPBE": 1.84, "ωB97M-V": 0.45}], "agreement": {"margin": 0.03, "all methods but RPBE": {"on_each_member's_sign": {"agree": 3, "disagree": 0}, "on_each_pair's_order": {"agree": 3, "disagree": 0}}, "all methods": {"on_each_member's_sign": {"agree": 3, "disagree": 0}, "on_each_pair's_order": {"agree": 3, "disagree": 0}}, "HSE06-D3(BJ) against r²SCAN+rVV10": {"on_each_member's_sign": {"agree": 3, "disagree": 0}, "on_each_pair's_order": {"agree": 3, "disagree": 0}, "mean_difference": -0.0767, "mean_absolute_difference_as_percent_of_the_mean_size": 12.0, "mean_absolute_difference_in_changes_between_members_as_percent_of_their_mean_size": 32.3}, "rev-vdW-DF2 against r²SCAN+rVV10": {"on_each_member's_sign": {"agree": 3, "disagree": 0}, "on_each_pair's_order": {"agree": 3, "disagree": 0}, "mean_difference": 0.173, "mean_absolute_difference_as_percent_of_the_mean_size": 27.2, "mean_absolute_difference_in_changes_between_members_as_percent_of_their_mean_size": 19.4}, "ωB97M-V against r²SCAN+rVV10": {"on_each_member's_sign": {"agree": 3, "disagree": 0}, "on_each_pair's_order": {"agree": 3, "disagree": 0}, "mean_difference": -0.0667, "mean_absolute_difference_as_percent_of_the_mean_size": 10.5, "mean_absolute_difference_in_changes_between_members_as_percent_of_their_mean_size": 32.3}, "RPBE against r²SCAN+rVV10": {"on_each_member's_sign": {"agree": 3, "disagree": 0}, "on_each_pair's_order": {"agree": 3, "disagree": 0}, "mean_difference": 1.51, "mean_absolute_difference_as_percent_of_the_mean_size": 237.7, "mean_absolute_difference_in_changes_between_members_as_percent_of_their_mean_size": 177.4}}}, {"quantity": "the adsorption energy, in eV", "methods_and_checks": ["A model of a step in thermal atomic layer etching. Materials and reagents are varied systematically, so this pair needn't be a known or workable etch. A star marks what is bound to the surface. Each gas is the one written molecule, though some would condense or form dimers, as those of Al and Ga do strongly. Plane-wave PAW DFT on slabs in the DFT code, with no zero-point terms. A learned potential proposed the structures, r²SCAN+rVV10 converged them, and any other method is a single point on those. This sort missed our check against the temperatures at which chlorosilanes begin to exchange Cl for F on fluoride powders, which tests only an order. Over 14 cases, the path's highest point over the free reagent in r²SCAN+rVV10 put 16 of 22 like pairs (73%) in the measured order, where the mark was 75% and chance gives 50%. No other reagent or sort of surface was tested. Si(CH₃)₄, which doesn't react, lay above SiCl₄ on 5 of the 5 fluorides that have both values, where the mark was 5 of 6. No single step's measured barrier was found. RPBE has no dispersion term, so can put a state that dispersion binds, as it does a large adsorbed molecule, far too high. The methods' agreement is therefore also counted without it. A search with twice the effort and another seed led DFT to a highest saddle or a product over 0.1 eV lower in 8 of 28 repeated cases (by up to 1.19 eV), and to another sort of outcome in 3. On bare oxides alone, it found a lower one in 4 of 7. "], "members": [{"member": "0", "note": "F* + SiCl₄ → Cl* + SiFCl₃. It's on the prepared surface, which can rebuild to a lower form. Its own record lists a doubt.", "r²SCAN+rVV10": -0.46, "HSE06-D3(BJ)": -0.58, "rev-vdW-DF2": -0.35, "RPBE": 0.33, "ωB97M-V": -0.5}, {"member": "1", "note": "F* + SiCl₄ → Cl* + SiFCl₃. Its own record lists a doubt.", "r²SCAN+rVV10": -0.46, "HSE06-D3(BJ)": -0.59, "rev-vdW-DF2": -0.35, "RPBE": 0.35, "ωB97M-V": -0.5}, {"member": "2", "note": "F* + SiCl₄ → Cl* + SiFCl₃. The forms with several ligands are from one search alone. Before this step the metal atom has already moved 2.8 Å from its site. Its own record lists a doubt.", "r²SCAN+rVV10": -0.61, "HSE06-D3(BJ)": -0.65, "rev-vdW-DF2": -0.37, "RPBE": 0.82, "ωB97M-V": -0.71}], "agreement": {"margin": 0.03, "all methods but RPBE": {"on_each_member's_sign": {"agree": 3, "disagree": 0}, "on_each_pair's_order": {"agree": 0, "disagree": 0, "too_close_to_tell": 3}}, "all methods": {"on_each_member's_sign": {"agree": 0, "disagree": 3}, "on_each_pair's_order": {"agree": 0, "disagree": 2, "too_close_to_tell": 1}}, "HSE06-D3(BJ) against r²SCAN+rVV10": {"on_each_member's_sign": {"agree": 3, "disagree": 0}, "on_each_pair's_order": {"agree": 2, "disagree": 0, "too_close_to_tell": 1}, "mean_difference": -0.0967, "mean_absolute_difference_as_percent_of_the_mean_size": 19.0, "mean_absolute_difference_in_changes_between_members_as_percent_of_their_mean_size": 60.0}, "rev-vdW-DF2 against r²SCAN+rVV10": {"on_each_member's_sign": {"agree": 3, "disagree": 0}, "on_each_pair's_order": {"agree": 0, "disagree": 0, "too_close_to_tell": 3}, "mean_difference": 0.153, "mean_absolute_difference_as_percent_of_the_mean_size": 30.1, "mean_absolute_difference_in_changes_between_members_as_percent_of_their_mean_size": 86.7}, "ωB97M-V against r²SCAN+rVV10": {"on_each_member's_sign": {"agree": 3, "disagree": 0}, "on_each_pair's_order": {"agree": 2, "disagree": 0, "too_close_to_tell": 1}, "mean_difference": -0.06, "mean_absolute_difference_as_percent_of_the_mean_size": 11.8, "mean_absolute_difference_in_changes_between_members_as_percent_of_their_mean_size": 40.0}, "RPBE against r²SCAN+rVV10": {"on_each_member's_sign": {"agree": 0, "disagree": 3}, "on_each_pair's_order": {"agree": 0, "disagree": 2, "too_close_to_tell": 1}, "mean_difference": 1.01, "mean_absolute_difference_as_percent_of_the_mean_size": 198.0, "mean_absolute_difference_in_changes_between_members_as_percent_of_their_mean_size": 426.7}}}, {"quantity": "the reaction energy, in eV", "methods_and_checks": ["A model of a step in thermal atomic layer etching. Materials and reagents are varied systematically, so this pair needn't be a known or workable etch. A star marks what is bound to the surface. Each gas is the one written molecule, though some would condense or form dimers, as those of Al and Ga do strongly. Plane-wave PAW DFT on slabs in the DFT code, with no zero-point terms. A learned potential proposed the structures, r²SCAN+rVV10 converged them, and any other method is a single point on those. This sort missed our check against the temperatures at which chlorosilanes begin to exchange Cl for F on fluoride powders, which tests only an order. Over 14 cases, the path's highest point over the free reagent in r²SCAN+rVV10 put 16 of 22 like pairs (73%) in the measured order, where the mark was 75% and chance gives 50%. No other reagent or sort of surface was tested. Si(CH₃)₄, which doesn't react, lay above SiCl₄ on 5 of the 5 fluorides that have both values, where the mark was 5 of 6. No single step's measured barrier was found. RPBE has no dispersion term, so can put a state that dispersion binds, as it does a large adsorbed molecule, far too high. The methods' agreement is therefore also counted without it. A search with twice the effort and another seed led DFT to a highest saddle or a product over 0.1 eV lower in 8 of 28 repeated cases (by up to 1.19 eV), and to another sort of outcome in 3. On bare oxides alone, it found a lower one in 4 of 7. "], "members": [{"member": "0", "note": "F* + SiCl₄ → Cl* + SiFCl₃. It's on the prepared surface, which can rebuild to a lower form. The surface after is in the lowest form that was found with the ligand on that atom, and not the path's own. Its own record lists a doubt.", "r²SCAN+rVV10": -0.12, "rev-vdW-DF2": -0.07, "RPBE": 0.1, "HSE06-D3(BJ)": -0.16, "ωB97M-V": -0.14}, {"member": "1", "note": "No reliable value was found."}, {"member": "2", "note": "F* + SiCl₄ → Cl* + SiFCl₃. The forms with several ligands are from one search alone. Before this step the metal atom has already moved 2.8 Å from its site. The surface after is in the lowest form that was found with the ligand on that atom, and not the path's own. Its own record lists a doubt.", "r²SCAN+rVV10": -0.36, "rev-vdW-DF2": -0.31, "RPBE": -0.15, "HSE06-D3(BJ)": -0.39, "ωB97M-V": -0.36}], "agreement": {"margin": 0.03, "all methods but RPBE": {"on_each_member's_sign": {"agree": 2, "disagree": 0}, "on_each_pair's_order": {"agree": 1, "disagree": 0}}, "all methods": {"on_each_member's_sign": {"agree": 1, "disagree": 1}, "on_each_pair's_order": {"agree": 1, "disagree": 0}}, "rev-vdW-DF2 against r²SCAN+rVV10": {"on_each_member's_sign": {"agree": 2, "disagree": 0}, "on_each_pair's_order": {"agree": 1, "disagree": 0}, "mean_difference": 0.05, "mean_absolute_difference_as_percent_of_the_mean_size": 20.8, "mean_absolute_difference_in_changes_between_members_as_percent_of_their_mean_size": 0.0}, "HSE06-D3(BJ) against r²SCAN+rVV10": {"on_each_member's_sign": {"agree": 2, "disagree": 0}, "on_each_pair's_order": {"agree": 1, "disagree": 0}, "mean_difference": -0.035, "mean_absolute_difference_as_percent_of_the_mean_size": 14.6, "mean_absolute_difference_in_changes_between_members_as_percent_of_their_mean_size": 4.2}, "ωB97M-V against r²SCAN+rVV10": {"on_each_member's_sign": {"agree": 2, "disagree": 0}, "on_each_pair's_order": {"agree": 1, "disagree": 0}, "mean_difference": -0.01, "mean_absolute_difference_as_percent_of_the_mean_size": 4.2, "mean_absolute_difference_in_changes_between_members_as_percent_of_their_mean_size": 8.3}, "RPBE against r²SCAN+rVV10": {"on_each_member's_sign": {"agree": 1, "disagree": 1}, "on_each_pair's_order": {"agree": 1, "disagree": 0}, "mean_difference": 0.215, "mean_absolute_difference_as_percent_of_the_mean_size": 89.6, "mean_absolute_difference_in_changes_between_members_as_percent_of_their_mean_size": 4.2}}}]}